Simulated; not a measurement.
{"formula": "Na2Co2TeO6", "space_group": "C2/m", "property": "altermagnetism and spin splitting", "method": {"name": "r²SCAN+U (U = 2.3 eV on Co)", "program": "dft", "known_error": "Its classing of a given order agreed with a second analysis for all 137 antiferromagnets in our tests, so it is as sure as the calculated order and structure."}, "notes": ["These values belong to the calculated collinear order, which may well not be the real one, and another order would have others.", "The values leave out spin–orbit coupling.", "The remaining notes are on the crystal's structure and ground state.", "In our tests on oxides, the gap in r²SCAN with a U missed measured ones by 0.5 eV on average, and was about as often too wide as too narrow.", "r²SCAN+U can choose the wrong magnetic order, or give one to a crystal that really has none."], "structure": {"cell": {"a": 5.368, "b": 9.081, "c": 5.749, "beta": 109.62}, "sites": [["Na", "4g", 0, 0.1781, 0], ["Co", "4h", 0, 0.3358, 0.5], ["Te", "2c", 0, 0, 0.5], ["O", "4i", 0.2322, 0, 0.3041], ["O", "8j", 0.2201, 0.1569, 0.6961]], "relaxed_in": "r²SCAN+U (U = 2.3 eV on Co)", "starting_structure": "a calculated one from the Open Quantum Materials Database"}, "values": {"is_altermagnet": false, "largest_spin_moment_within_a_sphere_μB": 2.61}, "measured": ["Measured: ordered moment 1.83 μB (for Co, 1.6 K, neutron powder diffraction)."], "ground_state": {"method": "r²SCAN+U", "program": "dft", "energy_above_hull_meV_per_atom": 0, "magnetic_order": "antiferromagnetic"}, "notes_on_the_results": {"notes": ["In the calculated order, spins are parallel out to 2.98 Å, and opposed in half of the Co–Co pairs at 3.10 Å. The real crystal's pattern can be another.", "It isn't an altermagnet, since a translation takes one spin's atoms to the other's, which makes the two spins' bands the same at every k-point. None of the orders that were searched is one."]}}